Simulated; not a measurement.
{"formula": "C2H18MnN2O12S2", "space_group": "P-1", "property": "effective masses", "method": {"name": "r²SCAN+U+rVV10 without spin–orbit coupling or phonons, as the bare bands' conductivity masses, averaged over each edge's carriers at 300 K", "program": "The DFT code and BoltzTraP2 26.3.1", "known_error": "We have no test on magnets or on crystals of molecules or on bands as narrow as its holes', whose masses depend strongly on the functional and the U, and whose real carriers often hop as small polarons."}, "notes": ["A carrier's mass is the harmonic mean over directions.", "The distance to the next band is the least at one k-point, among the states within 0.1 eV of the edge.", "A density-of-states mass is that of one band with both spins which would hold as many carriers.", "The moments are held in their order, which a real crystal may have lost at 300 K. Another order, even of nearly the same energy, can halve or double a heavy mass.", "Values are capped at 50 mₑ. A heavier mass is only rough, and the interpolation's noise can make it far too light.", "These masses can depend strongly on the U, and with the same U two codes differed by a quarter in one of our tests. Real carriers in such a crystal may hop as small polarons, which are left out.", "Coordinates of k are in the reciprocal axes of the conventional cell.", "The remaining notes are on the crystal's structure and ground state.", "In our tests on oxides of divalent Mn or Ni, the gap in r²SCAN with a U was mostly too narrow, by up to 1.8 eV.", "r²SCAN+U+rVV10 can choose the wrong magnetic order, or give one to a crystal that really has none."], "caution": "The crystal's structure or ground state is in some doubt; see the notes after the results.", "values": {"electron_mass_mₑ": 0.81, "electron_masses_by_direction_mₑ": {"at 13° from [101]": 0.63, "at 9° from the normal to the ac plane": 0.81, "at 12° from [10−1]": 1.1}, "electron_density_of_states_mass_mₑ": 0.52, "effective_density_of_conduction_states_at_300_K_per_cm3": 9.5e+18, "conduction_bottom_at": "Γ", "distance_to_the_next_conduction_band_of_its_spin_eV": 1.76, "distance_to_the_conduction_bottom_of_the_other_spin_eV": 0.14, "hole_mass_mₑ": 36, "hole_masses_by_direction_mₑ": {"at 8° from b": 18, "at 18° from [1−11]": "over 50", "at 17° from [10−1]": "over 50"}, "hole_density_of_states_mass_mₑ": 11, "effective_density_of_valence_states_at_300_K_per_cm3": 9.8e+20, "valence_top_at": "zone-boundary point k = (0.5, 0, 0.5)", "distance_to_the_next_valence_band_of_its_spin_eV": 0.01, "distance_to_the_valence_top_of_the_other_spin_eV": 1.27}, "structure": {"cell": {"a": 6.812, "b": 7.032, "c": 7.256, "alpha": 75.01, "beta": 70.68, "gamma": 78.77}, "sites": [["N", "2i", 0.3185, 0.4953, 0.7588], ["H", "2i", 0.0421, 0.7441, 0.3564], ["H", "2i", 0.1667, 0.6167, 0.1968], ["H", "2i", 0.1969, 0.594, 0.7205], ["H", "2i", 0.254, 0.9602, 0.616], ["H", "2i", 0.257, 0.38, 0.8739], ["H", "2i", 0.3642, 0.3352, 0.5391], ["H", "2i", 0.4111, 0.9452, 0.734], ["H", "2i", 0.4037, 0.5663, 0.8083], ["H", "2i", 0.4185, 0.6894, 0.3705], ["Mn", "1a", 0, 0, 0], ["C", "2i", 0.4568, 0.4153, 0.5839], ["S", "2i", 0.2075, 0.2195, 0.2513], ["O", "2i", 0.0006, 0.7376, 0.607], ["O", "2i", 0.0687, 0.7373, 0.2166], ["O", "2i", 0.1779, 0.1823, 0.0689], ["O", "2i", 0.2659, 0.9261, 0.7519], ["O", "2i", 0.3261, 0.3931, 0.1866], ["O", "2i", 0.3258, 0.0439, 0.3449]], "relaxed_in": "r²SCAN+U+rVV10 (U = 1.7 eV on Mn)", "starting_structure": "a measured one from the Crystallography Open Database"}, "ground_state": {"method": "r²SCAN+U+rVV10", "program": "dft", "energy_above_hull_meV_per_atom": 47, "magnetic_order": "ferromagnetic", "kind_of_order_is_decided_in_this_method": false}, "notes_on_the_results": {"notes": ["Holes, whose edge lies at the zone-boundary point k = (0.5, 0, 0.5): 18.1 mₑ at 8° from b, 55 at 18° from [1−11] and 100 at 17° from [10−1], with a harmonic mean of 35.9. Their density-of-states mass, that of one band with both spins which would hold as many carriers as all their valleys do, is 11.5 mₑ. At the edge's own wavevector, the next band of its spin lies 0.09 eV lower. Among the states within 0.1 eV of the edge, that vertical distance falls to about 0.01 eV. The other spin's edge lies about 1.27 eV lower.", "The remaining notes are on the crystal's structure and ground state.", "The magnetic order is undecided, since the lowest states are too close to rank with confidence.", "The gap depends on the order: in r²SCAN+U+rVV10 and on the same k-points, another state, with opposed spins and no net moment, has a gap that is 0.09 eV wider."]}, "run_times": {"this_property": ["r²SCAN+U+rVV10 single point with band energies, 5 runs (37 atoms, 180 k-points, spin-polarised): from 45 s (bands at 88 k-points) to 68 s (bands at 320 k-points) on 16 vCPUs (AMD EPYC), summing to 4.6 min.", "BoltzTraP2, band interpolation and Boltzmann transport (37 atoms, 4 bands, 599 irreducible k-points): 8 s on 4 vCPUs (AMD EPYC).", "Together these used 74 vCPU-minutes."]}}